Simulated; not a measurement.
{"series": "Ti through openings in monolayer 1H-MoS₂", "what_changes": "the opening", "about": "These values are gathered from the members' own records, and the series may have further members that aren't given here. A pair of members is compared in the methods that have both. The methods disagree on it if two put it in opposite orders, each by more than any stated margin, and it's otherwise too close to tell if one is within that margin. Signs are counted likewise. A percentage is null where the mean size is within the margin. Agreement between methods doesn't show that they're right.", "quantities": [{"quantity": "the barrier for one neutral atom to pass through, from where it lands on the upper face (0 where it falls into the opening; a low one can hide a deep trap, as it leaves out the energy to get away), in eV", "methods_and_checks": ["Plane-wave PAW DFT in our DFT code, on a neutral, free-standing sheet. r²SCAN+rVV10 (in TaS₂ and NbS₂, rev-vdW-DF2) relaxed the minima and paths, which the learned potential PET-MAD-S 1.6 proposed, and the other functionals are single points at its structures. The barriers are unchecked, as we found no measured one for a metal's passage through a known opening. Against related measurements, mostly on supported sheets or bulk crystals, r²SCAN+rVV10 missed two of our marks. Taking a top under the free atom's energy plus 0.3 eV as passable, it gave 4 of 5 reported outcomes (3 of them inferred with DFT's help), but not the only one that was blocked, Au at bilayer silica. For K on graphene it gave a binding 46% (0.46 eV) stronger, and a height just over 7% lower, than those on graphite, against marks of 25% and 7%. It met our marks on 6 bond lengths in graphene's holes (1.2% off on average; 4 are EXAFS fits of N-doped carbon powders) and on adatoms' sites and magnetism (5 of 6 right, but not Co's site). The search can miss a lower path or minimum. A second one, with other random starts and twice the effort, moved 5 of 58 random cases' barriers by over 0.1 eV: one down by 0.4 eV (53%), and four up by 8 to 14%. Another learned potential led DFT to a barrier over 0.1 eV lower in 2 of 27 (by 4 to 5%), and to such a deeper minimum in 1 of 28 (by 7% of its binding). Cells about twice as large moved 10 barriers by 0.05 eV on average (1.5% of their mean, but 45% of the smallest), and their binding energies by up to 7%, though the cases that depend most on the k-mesh weren't among them. In 4 cases VASP, on the same structures, differed by up to 0.02 eV in the barrier (at most 8%) and up to 0.13 eV in the binding energy (29% of that one)."], "members": [{"member": "Nb in place of one Mo", "note": "In r²SCAN+rVV10 the cell's moment is 3 μB at the upper landing and 1 at the top, so the barrier assumes that the spin changes freely on the way.", "r²SCAN+rVV10": 3.4, "HSE06+rVV10": 3.19, "rev-vdW-DF2": 3.05, "RPBE": 3.4}, {"member": "O in place of both S atoms of one column", "note": "A trap lies on the path, out of which the atom has to climb about 2.7 eV in r²SCAN+rVV10, more than the barrier from above. In r²SCAN+rVV10 the cell's moment is 2 μB at the upper landing and 0 at the top, so the barrier assumes that the spin changes freely on the way.", "r²SCAN+rVV10": 2.24, "HSE06+rVV10": 1.8, "rev-vdW-DF2": 2.27, "RPBE": 2.43}, {"member": "O in place of one S of the upper face", "note": "In r²SCAN+rVV10 the cell's moment is 2 μB at the upper landing and 0 at the top, so the barrier assumes that the spin changes freely on the way.", "r²SCAN+rVV10": 2.68, "HSE06+rVV10": 2.29, "rev-vdW-DF2": 2.67, "RPBE": 2.86}, {"member": "Re in place of one Mo", "r²SCAN+rVV10": 1.57, "HSE06+rVV10": 1.25, "rev-vdW-DF2": 1.58, "RPBE": 1.75}, {"member": "a 21.8° tilt boundary of pentagons and heptagons, with Mo–Mo bonds", "note": "In r²SCAN+rVV10 the cell's moment is 0 μB at the upper landing and 2 at the top, so the barrier assumes that the spin changes freely on the way. In r²SCAN+rVV10 the opening holds the atom 3.3 eV more tightly than the perfect sheet does, so getting away costs more than passing.", "r²SCAN+rVV10": 1.13, "HSE06+rVV10": 1.11, "rev-vdW-DF2": 1.04, "RPBE": 1.17}, {"member": "a 21.8° tilt boundary of pentagons and heptagons, with S–S bonds", "note": "From above the atom relaxes as far as it does from below, so no barrier was found on the way in. What holds it back is the depth of its minimum. Another drop stopped further out, at a height of 1.7 Å and 1.7 eV higher in r²SCAN+rVV10, and the hop in from there wasn't climbed. In r²SCAN+rVV10 the opening holds the atom 4.6 eV more tightly than the perfect sheet does, so getting away costs more than passing.", "r²SCAN+rVV10": 0.0}, {"member": "no defect", "note": "In r²SCAN+rVV10 the cell's moment is 4 μB at the upper landing and 0 at the top, so the barrier assumes that the spin changes freely on the way.", "r²SCAN+rVV10": 2.27, "HSE06+rVV10": 1.76, "rev-vdW-DF2": 2.09, "RPBE": 2.44}, {"member": "one Mo vacancy", "note": "From above the atom relaxes as far as it does from below, so no barrier was found on the way in. What holds it back is the depth of its minimum. In r²SCAN+rVV10 the opening holds the atom 10.2 eV more tightly than the perfect sheet does, so getting away costs more than passing.", "r²SCAN+rVV10": 0.0}, {"member": "one S vacancy in the upper face", "note": "In r²SCAN+rVV10 the cell's moment is 0 μB at the upper landing and 2 at the top, so the barrier assumes that the spin changes freely on the way. The top is a crossing of two electronic states, and not a smooth saddle. Other functionals would put that crossing elsewhere, so their single points there are probably too low.", "r²SCAN+rVV10": 4.83, "HSE06+rVV10": 4.68, "rev-vdW-DF2": 4.77, "RPBE": 4.93}, {"member": "two S vacancies, one in each face and as close as they can be", "r²SCAN+rVV10": 3.74, "HSE06+rVV10": 3.74, "rev-vdW-DF2": 3.5, "RPBE": 3.79}, {"member": "two neighbouring S vacancies in the upper face", "note": "On the way from below the atom meets a trap, out of which it has to climb about 1.5 eV in r²SCAN+rVV10, more than the barrier from that side.", "r²SCAN+rVV10": 3.15, "HSE06+rVV10": 3.07, "rev-vdW-DF2": 3.06, "RPBE": 3.21}, {"member": "a vacancy of one Mo and three of its S neighbours (cut from the upper face)", "note": "From above the atom relaxes as far as it does from below, so no barrier was found on the way in. What holds it back is the depth of its minimum. From below, another drop stopped further out, at a height of -2.5 Å and 2.7 eV higher in r²SCAN+rVV10, and the hop in from there wasn't climbed. In r²SCAN+rVV10 the opening holds the atom 4.6 eV more tightly than the perfect sheet does, so getting away costs more than passing.", "r²SCAN+rVV10": 0.0}, {"member": "two neighbouring empty S columns", "note": "In r²SCAN+rVV10 the opening holds the atom 3.0 eV more tightly than the perfect sheet does, so getting away costs more than passing.", "r²SCAN+rVV10": 1.87, "HSE06+rVV10": 1.9, "rev-vdW-DF2": 1.9, "RPBE": 1.89}, {"member": "three empty S columns about one ring", "note": "In r²SCAN+rVV10 the cell's moment is 0 μB at the upper landing and 2 at the top, so the barrier assumes that the spin changes freely on the way. In r²SCAN+rVV10 the opening holds the atom 3.5 eV more tightly than the perfect sheet does, so getting away costs more than passing.", "r²SCAN+rVV10": 1.83, "HSE06+rVV10": 1.74, "rev-vdW-DF2": 1.76, "RPBE": 2.03}, {"member": "a vacancy of one Mo and all its six S neighbours", "note": "A negative barrier means that those single points put the top's structure under the landing's, so that they show no barrier at that structure. In r²SCAN+rVV10 the cell's moment is 2 μB at the upper landing and 0 at the top, so the barrier assumes that the spin changes freely on the way. In r²SCAN+rVV10 the opening holds the atom 4.4 eV more tightly than the perfect sheet does, so getting away costs more than passing. The top is a crossing of two electronic states, and not a smooth saddle. Other functionals would put that crossing elsewhere, so their single points there are probably too low. ", "r²SCAN+rVV10": 0.24, "HSE06+rVV10": -0.23, "rev-vdW-DF2": 0.22, "RPBE": 0.38}], "agreement": {"margin": 0.1, "all methods": {"on_each_member's_sign": {"agree": 11, "disagree": 1}, "on_each_pair's_order": {"agree": 59, "disagree": 2, "too_close_to_tell": 5}}, "HSE06+rVV10 against r²SCAN+rVV10": {"on_each_member's_sign": {"agree": 11, "disagree": 1}, "on_each_pair's_order": {"agree": 60, "disagree": 1, "too_close_to_tell": 5}, "mean_difference": -0.221, "mean_absolute_difference_as_percent_of_the_mean_size": 9.4, "mean_absolute_difference_in_changes_between_members_as_percent_of_their_mean_size": 16.1}, "rev-vdW-DF2 against r²SCAN+rVV10": {"on_each_member's_sign": {"agree": 12, "disagree": 0}, "on_each_pair's_order": {"agree": 63, "disagree": 0, "too_close_to_tell": 3}, "mean_difference": -0.0867, "mean_absolute_difference_as_percent_of_the_mean_size": 4.1, "mean_absolute_difference_in_changes_between_members_as_percent_of_their_mean_size": 8.9}, "RPBE against r²SCAN+rVV10": {"on_each_member's_sign": {"agree": 12, "disagree": 0}, "on_each_pair's_order": {"agree": 64, "disagree": 0, "too_close_to_tell": 2}, "mean_difference": 0.111, "mean_absolute_difference_as_percent_of_the_mean_size": 4.6, "mean_absolute_difference_in_changes_between_members_as_percent_of_their_mean_size": 6.0}}}, {"quantity": "the atom's binding energy in the deepest minimum that was found at the opening with the sheet's atoms in their places, from the free atom (positive where it binds), in eV", "methods_and_checks": ["Plane-wave PAW DFT in our DFT code, on a neutral, free-standing sheet. r²SCAN+rVV10 (in TaS₂ and NbS₂, rev-vdW-DF2) relaxed the minima and paths, which the learned potential PET-MAD-S 1.6 proposed, and the other functionals are single points at its structures. The barriers are unchecked, as we found no measured one for a metal's passage through a known opening. Against related measurements, mostly on supported sheets or bulk crystals, r²SCAN+rVV10 missed two of our marks. Taking a top under the free atom's energy plus 0.3 eV as passable, it gave 4 of 5 reported outcomes (3 of them inferred with DFT's help), but not the only one that was blocked, Au at bilayer silica. For K on graphene it gave a binding 46% (0.46 eV) stronger, and a height just over 7% lower, than those on graphite, against marks of 25% and 7%. It met our marks on 6 bond lengths in graphene's holes (1.2% off on average; 4 are EXAFS fits of N-doped carbon powders) and on adatoms' sites and magnetism (5 of 6 right, but not Co's site). The search can miss a lower path or minimum. A second one, with other random starts and twice the effort, moved 5 of 58 random cases' barriers by over 0.1 eV: one down by 0.4 eV (53%), and four up by 8 to 14%. Another learned potential led DFT to a barrier over 0.1 eV lower in 2 of 27 (by 4 to 5%), and to such a deeper minimum in 1 of 28 (by 7% of its binding). Cells about twice as large moved 10 barriers by 0.05 eV on average (1.5% of their mean, but 45% of the smallest), and their binding energies by up to 7%, though the cases that depend most on the k-mesh weren't among them. In 4 cases VASP, on the same structures, differed by up to 0.02 eV in the barrier (at most 8%) and up to 0.13 eV in the binding energy (29% of that one)."], "members": [{"member": "Nb in place of one Mo", "r²SCAN+rVV10": 4.09, "HSE06+rVV10": 4.08, "rev-vdW-DF2": 4.19, "RPBE": 3.64}, {"member": "O in place of both S atoms of one column", "note": "In r²SCAN+rVV10 a minimum with an atom of the sheet out of its place lies 0.53 eV deeper.", "r²SCAN+rVV10": 3.38, "HSE06+rVV10": 3.29, "rev-vdW-DF2": 3.8, "RPBE": 3.02}, {"member": "O in place of one S of the upper face", "note": "In r²SCAN+rVV10 a minimum with an atom of the sheet out of its place lies 0.78 eV deeper.", "r²SCAN+rVV10": 3.39, "HSE06+rVV10": 3.34, "rev-vdW-DF2": 3.78, "RPBE": 2.99}, {"member": "Re in place of one Mo", "note": "In r²SCAN+rVV10 a minimum with an atom of the sheet out of its place lies 1.24 eV deeper.", "r²SCAN+rVV10": 3.0, "HSE06+rVV10": 2.74, "rev-vdW-DF2": 3.47, "RPBE": 2.76}, {"member": "a 21.8° tilt boundary of pentagons and heptagons, with Mo–Mo bonds", "r²SCAN+rVV10": 5.78, "HSE06+rVV10": 5.93, "rev-vdW-DF2": 6.01, "RPBE": 5.25}, {"member": "a 21.8° tilt boundary of pentagons and heptagons, with S–S bonds", "r²SCAN+rVV10": 7.0, "HSE06+rVV10": 7.1, "rev-vdW-DF2": 7.43, "RPBE": 6.41}, {"member": "no defect", "note": "In r²SCAN+rVV10 a minimum with an atom of the sheet out of its place lies 0.63 eV deeper.", "r²SCAN+rVV10": 2.44, "HSE06+rVV10": 2.22, "rev-vdW-DF2": 2.72, "RPBE": 2.08}, {"member": "one Mo vacancy", "r²SCAN+rVV10": 12.65, "HSE06+rVV10": 13.05, "rev-vdW-DF2": 12.6, "RPBE": 11.7}, {"member": "one S vacancy in the upper face", "note": "The top is a crossing of two electronic states, and not a smooth saddle. Other functionals would put that crossing elsewhere, so their single points there are probably too low.", "r²SCAN+rVV10": 5.18, "HSE06+rVV10": 5.13, "rev-vdW-DF2": 5.57, "RPBE": 4.8}, {"member": "two S vacancies, one in each face and as close as they can be", "r²SCAN+rVV10": 4.83, "HSE06+rVV10": 4.86, "rev-vdW-DF2": 5.23, "RPBE": 4.45}, {"member": "two neighbouring S vacancies in the upper face", "r²SCAN+rVV10": 5.46, "HSE06+rVV10": 5.35, "rev-vdW-DF2": 5.69, "RPBE": 5.05}, {"member": "a vacancy of one Mo and three of its S neighbours (cut from the upper face)", "r²SCAN+rVV10": 7.03, "HSE06+rVV10": 6.88, "rev-vdW-DF2": 7.32, "RPBE": 6.7}, {"member": "two neighbouring empty S columns", "r²SCAN+rVV10": 5.43, "HSE06+rVV10": 5.45, "rev-vdW-DF2": 5.82, "RPBE": 5.04}, {"member": "three empty S columns about one ring", "r²SCAN+rVV10": 5.9, "HSE06+rVV10": 5.6, "rev-vdW-DF2": 6.52, "RPBE": 5.71}, {"member": "a vacancy of one Mo and all its six S neighbours", "note": "The top is a crossing of two electronic states, and not a smooth saddle. Other functionals would put that crossing elsewhere, so their single points there are probably too low. ", "r²SCAN+rVV10": 6.88, "HSE06+rVV10": 6.16, "rev-vdW-DF2": 7.45, "RPBE": 6.97}], "agreement": {"margin": 0.1, "all methods": {"on_each_member's_sign": {"agree": 15, "disagree": 0}, "on_each_pair's_order": {"agree": 99, "disagree": 4, "too_close_to_tell": 2}}, "HSE06+rVV10 against r²SCAN+rVV10": {"on_each_member's_sign": {"agree": 15, "disagree": 0}, "on_each_pair's_order": {"agree": 101, "disagree": 1, "too_close_to_tell": 3}, "mean_difference": -0.084, "mean_absolute_difference_as_percent_of_the_mean_size": 3.2, "mean_absolute_difference_in_changes_between_members_as_percent_of_their_mean_size": 10.4}, "rev-vdW-DF2 against r²SCAN+rVV10": {"on_each_member's_sign": {"agree": 15, "disagree": 0}, "on_each_pair's_order": {"agree": 100, "disagree": 1, "too_close_to_tell": 4}, "mean_difference": 0.344, "mean_absolute_difference_as_percent_of_the_mean_size": 6.4, "mean_absolute_difference_in_changes_between_members_as_percent_of_their_mean_size": 7.5}, "RPBE against r²SCAN+rVV10": {"on_each_member's_sign": {"agree": 15, "disagree": 0}, "on_each_pair's_order": {"agree": 100, "disagree": 2, "too_close_to_tell": 3}, "mean_difference": -0.391, "mean_absolute_difference_as_percent_of_the_mean_size": 7.3, "mean_absolute_difference_in_changes_between_members_as_percent_of_their_mean_size": 8.8}}}]}